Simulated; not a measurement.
{"formula": "GaCrTe3", "space_group": "P2_1/m", "property": "electric field gradients and quadrupole couplings", "method": {"name": "r²SCAN+rVV10", "program": "dft", "known_error": "In our tests on 74 crystals, none a known magnet or with a U, 83 quadrupole couplings lay typically 10% from the measured ones, but small ones can be far off, and in four salts with nearly degenerate d orbitals Fe's Mössbauer splittings were mostly 1.6 to 3 times too large."}, "notes": ["The gradients are for atoms at rest. Vzz is the tensor's principal value of largest size. A coupling is the size of eQVzz/h, for the isotope's tabulated quadrupole moment Q (Stone, IAEA, INDC(NDS)-0833, 2021). A site's number counts its element's sites in the structure's order.", "Spin–orbit coupling is left out, which can move the gradients at and beside Te. In our tests it moved some heavy elements' by next to nothing, and Bi's in Bi₂Se₃ by over half.", "The gradients are those of the magnetic state, whose order, uneven filling of the orbitals or slight distortion can give a site a gradient or an asymmetry that the structure's symmetry forbids. Where it makes a site's atoms differ, the largest is given. An NQR line leaves out the hyperfine field of that order, which would split it.", "The remaining notes are on the crystal's structure and ground state.", "The ground state's band edges weren't searched for again with spin–orbit coupling, so its gap with that may be too wide. The ground state's two gaps alone don't show whether spin–orbit coupling has inverted the bands.", "r²SCAN+rVV10 can choose the wrong magnetic order, or give one to a crystal that really has none."], "caution": "The crystal's structure or ground state is in some doubt; see the notes after the results.", "structure": {"cell": {"a": 6.818, "b": 4.031, "c": 10.867, "beta": 97.38}, "sites": [["Ga", "2e", -0.001, 0.25, 0.2451], ["Cr", "2e", 0.5395, 0.25, 0.6655], ["Te", "2e", 0.2697, 0.25, 0.4495], ["Te", "2e", 0.6209, 0.25, 0.2081], ["Te", "2e", 0.8413, 0.25, 0.8612]], "relaxed_in": "r²SCAN+rVV10", "starting_structure": "a calculated one from the Alexandria database"}, "values": {"sites": {"Ga": {"Vzz_1e21_V_per_m2": 6.25, "asymmetry": 0.69, "Vzz_axis": "at 76° to its shortest bond (to Te)", "isotope": "69Ga", "quadrupole_coupling_size_MHz": 25.9, "highest_NQR_line_MHz": 13.9}, "Cr": {"Vzz_1e21_V_per_m2": 2.75, "asymmetry": 0.4, "isotope": "53Cr", "quadrupole_coupling_size_MHz": 9.97, "highest_NQR_line_MHz": 5.11}, "Te1": {"Vzz_1e21_V_per_m2": 18.5, "asymmetry": 0.09}, "Te2": {"Vzz_1e21_V_per_m2": 33.1, "asymmetry": 0.35}, "Te3": {"Vzz_1e21_V_per_m2": -15.4, "asymmetry": 0.6}}}, "ground_state": {"method": "r²SCAN+rVV10", "program": "dft", "energy_above_hull_meV_per_atom": 57, "magnetic_order": "antiferromagnetic"}, "notes_on_the_results": {"notes": ["By Löwdin's projections, Ga's p orbital along the axis of Vzz holds 0.58 electrons, and the two across it 0.65 each on average. These counts move charge from anions to cations, so they compare only between sites with like neighbours, and to about 0.03 electron. In our tests an imbalance of under 0.2 electron followed the gradient poorly.", "The remaining notes are on the crystal's structure and ground state.", "The crystal lies 57 meV per atom above another structure of this formula, one built by analogy with a form of GaCrSe₃, in space group Pnma.", "Calculated moments can open a gap as narrow as this crystal's in one that is really a metal, as r²SCAN's do in TaSe₂, though a real gap may also be wider."]}, "run_times": {"this_property": ["r²SCAN+rVV10 single point with electric field gradients (20 atoms, 144 k-points, spin-polarised): 70 s on 16 vCPUs (AMD EPYC).", "r²SCAN+rVV10 single point (20 atoms, 144 k-points, spin-polarised): 93 s on 16 vCPUs (AMD EPYC).", "Together these used 43 vCPU-minutes."]}}